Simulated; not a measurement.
{"formula": "Ru2TiSn", "space_group": "Fm-3m", "property": "relaxed structure and ground state", "method": {"name": "PBE+D3", "program": "dft", "in_general": "The crystal is relaxed with density functional theory in a plane-wave PAW code, using PBE+D3, with spin. That is PBE, a GGA functional, with the D3(BJ) correction for dispersion forces. DFT starts from a learned potential's guess (PET-MAD or PET-OMat) where that lies near the starting structure, and from the starting structure too where the guess goes far. A few collinear magnetic orders are tried wherever a moment survives, and the relaxation keeps the starting symmetry unless such an order lowers it. All this is at 0 K, for perfectly ordered crystals, without zero-point energy, spin–orbit coupling or a Hubbard U."}, "values": {"volume_Å3_per_atom": 15.11, "density_g_per_cm3": 10.13, "formation_energy_eV_per_atom": -0.611, "band_gap_eV": 0.0, "magnetic_order": "none"}, "structure": {"cell": {"a": 6.229}, "sites": [["Ru", "8c", 0.25, 0.25, 0.25], ["Ti", "4a", 0, 0, 0], ["Sn", "4b", 0.5, 0.5, 0.5]], "relaxed_in": "PBE+D3", "starting_structure": "a calculated one from the Materials Cloud three-dimensional crystals database, as copied in the data set Massive Atomic Diversity", "before_relaxation": {"space_group": "Fm-3m", "cell": {"a": 6.216}, "sites": [["Ru", "8c", 0.25, 0.25, 0.25], ["Ti", "4a", 0, 0, 0], ["Sn", "4b", 0.5, 0.5, 0.5]]}}, "notes_on_the_results": {"notes": ["Relaxed Ru₂TiSn: space group Fm-3m, 4 atoms in the primitive cell, 15.11 Å³ per atom, 10.13 g/cm³", "Neighbours: Ru has 4 Sn at 2.70 Å, 4 Ti at 2.70 Å and 6 Ru at 3.11 Å. Ti has 8 Ru at 2.70 Å and 6 Sn at 3.11 Å. Sn has 8 Ru at 2.70 Å and 6 Ti at 3.11 Å.", "Formation energy: −0.611 eV per atom, from hcp Ru (space group P6_3/mmc), ω-Ti (space group P6/mmm; PBE+D3 puts this form 15 meV per atom lower than hcp Ti) and white Sn (space group I4_1/amd; PBE+D3 puts this form 49 meV per atom lower than grey Sn).", "Magnetism: no moments. No lower state came from starting with parallel spins.", "Band gap (PBE+D3): none, as the valence and conduction bands overlap, by at least 0.07 eV. The density of states at the Fermi level, averaged over about 0.1 eV, is 0.03 per eV per atom."]}, "run_times": {"this_calculation": ["PBE+D3 single point, 4 runs (4 atoms): from 3 s (8×8×8 k-mesh, light settings) to 6 s (5×5×5 k-mesh, spin-polarised) on 4 vCPUs (Intel Xeon), summing to 18 s.", "PBE+D3 relaxation, 2 runs (4 atoms, 4 steps): 9 s (9×9×9 k-mesh) and 10 s (15×15×15 k-mesh) on 4 vCPUs.", "PBE+D3 single point with band energies, 4 runs (4 atoms, 9×9×9 k-mesh): from 5 s (bands at 132 k-points) to 8 s (bands at 376 k-points) on 4 vCPUs (Intel Xeon), summing to 23 s.", "s-dftd3, D3 dispersion energies at several volumes (4 atoms): 1 s on 4 vCPUs (AMD EPYC).", "Together these used 4.1 vCPU-minutes."]}}